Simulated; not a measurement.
{"formula": "Zr", "space_group": "P6_3/mmc", "property": "relaxed structure and ground state", "method": {"name": "OFR2", "program": "VASP 6.6.1", "in_general": "The crystal is relaxed with density functional theory in VASP, a plane-wave PAW code, using OFR2, a meta-GGA functional that takes the density's Laplacian in place of the orbitals' kinetic energy, with spin. DFT starts from a learned potential's guess (PET-MAD or PET-OMat) where that lies near the starting structure, and from the starting structure too where the guess goes far. A few collinear magnetic orders are tried wherever a moment survives, and the relaxation keeps the starting symmetry unless such an order lowers it. All this is at 0 K, for perfectly ordered crystals, without zero-point energy, spin–orbit coupling, a Hubbard U or long-range dispersion forces. VASP gives the energies, forces and stresses, and our own optimiser moves the atoms and the cell, with the stress corrected for the finite cutoff. In our tests 14 of 17 magnets with up to four atoms gave a result, for 4 to 38 core-hours each, and most larger ones hadn't after three hours on 16 CPUs. Its stress missed its energy's slope by enough to move the volumes of elemental H, Mn and Fe by 4 to 5%, and its forces on Zr were noisy by up to 0.08 eV/Å. Two elements that it doesn't take here converged in it to energies that seem too low by over 0.1 eV per atom, and a compound could do the same."}, "structure": {"cell": {"a": 3.238, "c": 5.144}, "sites": [["Zr", "2c", "1/3", "2/3", 0.25]], "relaxed_in": "OFR2", "starting_structure": "a measured one from the Crystallography Open Database", "before_relaxation": {"space_group": "P6_3/mmc", "cell": {"a": 3.232, "c": 5.147}, "sites": [["Zr", "2c", "1/3", "2/3", 0.25]]}}, "values": {"volume_Å3_per_atom": 23.35, "density_g_per_cm3": 6.49, "formation_energy_eV_per_atom": 0.0, "band_gap_eV": 0.0, "magnetic_order": "none"}, "measured": ["Measured at an unlisted temperature: a = 3.232 Å and c = 5.147 Å (Wyckoff, Crystal Structures, volume 1, 1963; COD 9008523). The relaxed volume is 0.3% larger."], "notes_on_the_results": {"notes": ["Relaxed Zr: space group P6_3/mmc, 2 atoms in the primitive cell, 23.35 Å³ per atom, 6.49 g/cm³", "Neighbours: Zr has 12 Zr (6 at 3.18 and 6 at 3.24 Å) [anticuboctahedron].", "Formation energy: 0.000 eV per atom, from hcp Zr (space group P6_3/mmc).", "Magnetism: no moments. No lower state came from starting with parallel or opposed spins.", "Band gap (OFR2): none, so it is a metal. The density of states at the Fermi level, averaged over about 0.1 eV, is 0.83 per eV per atom."]}, "run_times": {"this_calculation": ["VASP, OFR2 single point, 4 runs (2 atoms, light settings): from 7.0 min (1,152 k-points) to 17 min (1,152 k-points, spin-polarised) on 4 vCPUs, summing to 46 min.", "The learned potential PET-OMat, finite-difference Hessian to precondition DFT's relaxation, 2 runs (2 atoms): 11 to 12 s each on 4 vCPUs.", "VASP, OFR2 relaxation (2 atoms, 1,152 k-points, 5 steps): 17 min on 4 vCPUs (Intel Xeon).", "VASP, OFR2 relaxation (2 atoms, 3,179 k-points, 6 steps): 16 min on 16 vCPUs (Intel Xeon).", "VASP, OFR2 single point, with its SCF unconverged, 4 runs (4 atoms, 576 k-points, spin-polarised, light settings): 43 to 47 min each on 4 vCPUs, summing to 3.0 h.", "VASP, check of an input that wasn't run, unfinished, 2 runs: 1 to 2 s each on 4 vCPUs.", "VASP, OFR2 single point with band energies (2 atoms, 1,152 k-points, bands at 188 k-points): 5.4 min on 4 vCPUs (Intel Xeon).", "Together these used 21 vCPU-hours."]}}